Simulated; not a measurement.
{"formula": "RbTiO(PO4)", "space_group": "Pna2_1", "property": "point defect", "of": {"defect": "interstitial H"}, "method": {"name": "HSE06 supercell at one k-point, with the atoms held where r²SCAN left them after a search in PBEsol, and corrected for its size", "program": "VASP 6.6.1, with our DFT code for the band gap and the permittivities, and pydefect 0.10.1 for the correction"}, "notes": ["Charges from +1 to −1 were calculated, in a supercell of 128 atoms whose images lie 12.4 Å apart. There, at one mean-value k-point, away from Γ, VASP relaxed eleven defect structures with PBEsol, and then, with r²SCAN, the best at each charge that the defect held. A relaxation stops, often at its first step in the second functional, once it is predicted to gain under 4 meV more in the first or 8 meV in the second, and that gain is counted. One that runs out of steps may have up to 50 meV left. The size correction (after Kumagai and Oba) uses a static permittivity of 13 to 28 by axis.", "Only its likeliest places were calculated, so a lower one may have been missed. Only the nearest neighbours are listed, so longer bonds may be left out.", "In such a compound of Ti, HSE06's gap may be too wide as well as too narrow, and the levels' depths err with it.", "The remaining notes are on the crystal's structure and ground state.", "In a wide-gap oxide of Ti, V, Nb, Ta, Mo or W, the gap in r²SCAN is typically 0 to 15% below the measured edge of absorption, by our tests."], "caution": "Some of these results are doubtful; see the notes after them.", "structure": {"cell": {"a": 12.981, "b": 6.525, "c": 10.551}, "sites": [["Rb", "4a", 0.1064, 0.1912, 0], ["Rb", "4a", 0.1165, 0.7828, 0.2487], ["Ti", "4a", 0.1287, 0.4986, 0.5675], ["Ti", "4a", 0.2466, 0.7622, 0.817], ["P", "4a", 0.0004, 0.3351, 0.3123], ["P", "4a", 0.1799, 0.0029, 0.5602], ["O", "4a", 0.0138, 0.4804, 0.4244], ["O", "4a", 0.0139, 0.5388, 0.6894], ["O", "4a", 0.095, 0.8035, 0.8337], ["O", "4a", 0.0978, 0.203, 0.292], ["O", "4a", 0.1133, 0.1922, 0.5887], ["O", "4a", 0.1141, 0.8136, 0.5301], ["O", "4a", 0.2208, 0.4589, 0.4306], ["O", "4a", 0.2227, 0.5511, 0.6837], ["O", "4a", 0.249, 0.4596, 0.1742], ["O", "4a", 0.2488, 0.5438, 0.9449]], "relaxed_in": "r²SCAN", "starting_structure": "a measured one from the Crystallography Open Database"}, "values": {"host_band_gap_eV": 4.79, "stable_charges": [1, 0], "transition_levels": [{"charges": "+1/0", "above_valence_band_eV": 4.0, "below_conduction_band_eV": 0.79}]}, "ground_state": {"method": "r²SCAN", "program": "our DFT code", "energy_above_hull_meV_per_atom": 0, "magnetic_order": "none"}, "notes_on_the_results": {"notes": ["VASP then ran HSE06 on three of the defect's structures and on the perfect cell, with the atoms held. Those are the states that were stable in r²SCAN or might become so, and the hybrid hasn't tested any other charge. The valence-band top is the perfect cell's highest level, moved by r²SCAN's step from its k-point to the true top, and the gap of 4.8 eV is HSE06's by our DFT code.", "As the Fermi level rises through the gap, the defect's charge goes from +1 to 0. (+1/0) lies 4.00 eV above the valence-band top and 0.79 eV below the conduction-band bottom. No negative state was found to be stable in the gap (though the crossing (0/−1) lies only 0.14 eV inside the conduction band).", "Counting from the valence-band top, the study from r²SCAN's energies, in the same gap, has (+1/0) at 3.99 eV.", "At a charge of +1, it has 1 O at 0.97 Å. At a charge of 0, with one unpaired electron and 49% of the atoms' spin on one Ti, it has 1 O at 0.97 Å.", "At a charge of 0, HSE06 leaves a force of 1.5 eV/Å, net of any in the perfect cell, on an atom, so that state might gain up to some tenths of an eV by relaxing."], "on_the_method": {"known_error": "This sort of defect wasn't checked systematically, but donors' levels deeper than 0.1 eV were 0.3 eV from measured ones on average, and anion vacancies' 0.5 eV."}}, "run_times": {"this_property": ["Our DFT code, r²SCAN single point (64 atoms, 12 k-points): 22 s on 4 vCPUs (AMD EPYC).", "Our DFT code, HSE06 single point (64 atoms, 8 k-points): 4.4 min on 32 vCPUs (Intel Xeon).", "Our DFT code, r²SCAN single point with band energies (64 atoms, 45 k-points, bands at 4 k-points): 23 s on 16 vCPUs (AMD EPYC).", "Our DFT code, r²SCAN DFPT Γ-point phonons, permittivity and Born charges with their ground state (64 atoms, 12 k-points, further k-points of its own for the field's response): 13 min on 16 vCPUs (Intel Xeon).", "pydefect, finite-size charge corrections, 13 runs: 2 to 5 s each on 4 vCPUs, summing to 42 s.", "Its runs, timed or not, include those on the perfect crystal, and the semilocal search for the defect's structures."]}}